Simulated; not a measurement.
{"formula": "Sc3Ni2Rh", "space_group": "P4/mmm", "property": "relaxed structure and formation energy", "method": {"name": "r²SCAN", "program": "dft", "known_error": "On alloys and other crystals with few anions or none in our tests, it missed measured formation enthalpies by 0.05 eV per atom and volumes by 1.5% on average. Its competing phases and elements may have used any of our builds. Put on one zero, their energies agreed within 0.13 meV per atom in nine of ten, but about one magnetic run in fifty ended in another state."}, "notes": ["A learned potential took the relaxation's first steps, and DFT finished it. No distortion of lower symmetry was looked for, except any that an order of spins or orbitals brings, so the crystal may be unstable against one.", "The hull is built from a list of measured and predicted phases of these elements, in the same method. Most of those were relaxed by a learned potential and then loosely by DFT, which in a few left the potential's cell as it was.", "In our tests the cohesive energies of 22 transition metals missed by 0.4 eV per atom on average, and a compound carries its elements' errors in proportion.", "The states at the Fermi level are averaged over about 0.1 eV.", "A label such as Sc1 counts that element's sites, in the structure's order.", "The formation energy is relative to hcp Sc (ferromagnetic in r²SCAN, unlike the real metal; the moments lower that metal by about 40 meV per Sc atom), ferromagnetic fcc Ni and fcc Rh.", "Our list of phases has no other structure of this formula, so none was compared."], "structure": {"cell": {"a": 3.162, "c": 9.554}, "sites": [["Sc", "1a", 0, 0, 0], ["Sc", "2g", 0, 0, 0.3286], ["Ni", "2h", 0.5, 0.5, 0.1639], ["Rh", "1d", 0.5, 0.5, 0.5]], "relaxed_in": "r²SCAN", "before_relaxation": {"source": "a calculated one from the Open Quantum Materials Database", "space_group": "P4/mmm", "cell": {"a": 3.175, "c": 9.582}, "sites": [["Sc", "1a", 0, 0, 0], ["Sc", "2g", 0, 0, 0.328], ["Ni", "2h", 0.5, 0.5, 0.1634], ["Rh", "1d", 0.5, 0.5, 0.5]]}}, "values": {"formation_energy_eV_per_atom": -0.663, "energy_above_hull_meV_per_atom": 6, "cohesive_energy_eV_per_atom": 5.13, "band_gap_eV": 0.0, "states_at_fermi_level_per_eV_per_atom": 0.53, "unenhanced_sommerfeld_coefficient_mJ_per_K2_per_mol_of_atoms": 1.25, "density_g_per_cm3": 6.17, "volume_Å3_per_atom": 15.92, "magnetic_order": "none", "dimensions_of_bonding": 3, "is_polar": false, "nearest_neighbours_Å": {"Sc–Ni": 2.73, "Sc–Rh": 2.77}, "neighbours": {"Sc1": "8 Ni at 2.73 Å and 6 Sc (2 at 3.14 and 4 at 3.16 Å)", "Sc2": "4 Ni at 2.73 Å, 4 Rh at 2.77 Å and 6 Sc (1 at 3.14, 4 at 3.16 and 1 at 3.27 Å)", "Ni": "8 Sc at 2.73 Å, 5 Ni (1 at 3.13 and 4 at 3.16 Å) and 1 Rh at 3.21 Å", "Rh": "8 Sc at 2.77 Å, 4 Rh at 3.16 Å and 2 Ni at 3.21 Å"}, "lowest_mixture_of_other_formulas": [{"formula": "ScNi", "space_group": "Pm-3m", "share_of_atoms": 0.667, "formation_energy_eV_per_atom": -0.466, "structure_is_from": "the Materials Project"}, {"formula": "ScRh", "space_group": "Pm-3m", "share_of_atoms": 0.333, "formation_energy_eV_per_atom": -1.075, "structure_is_from": "the Materials Project"}], "energy_above_that_mixture_meV_per_atom": 6}, "notes_on_the_results": {"notes": ["The relaxed crystal is itself among the listed phases, one from OQMD.", "No lower state came from starting with parallel or opposed spins. The first, coarse run had moments, which died in the relaxation."]}, "run_times": {"relaxation_and_ground_state": ["The learned potential PET-OMat, first guess at the structure, which DFT may not use (6 atoms): 11 s on 4 vCPUs (AMD EPYC).", "r²SCAN single point, 13 runs: from 6 s (6 atoms, 324 k-points, light settings) to 32 s (12 atoms, 200 k-points, spin-polarised, light settings) on 4 vCPUs (AMD EPYC), summing to 3.0 min.", "r²SCAN relaxation, 3 runs (6 atoms, 5 steps): from 10 s (968 k-points) to 11 s (392 k-points, spin-polarised) on 16 vCPUs (AMD EPYC), summing to 32 s.", "r²SCAN single point with band energies (6 atoms, 486 k-points, bands at 234 k-points): 18 s on 4 vCPUs (AMD EPYC).", "Together these used 23 vCPU-minutes."]}}